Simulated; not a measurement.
{"material": "amorphous Si₅₅Ge₄₅ oxide", "family": "silicate glasses and oxynitrides", "design": {"base": "Si", "second": "Ge", "second_percent": 45, "third": null, "third_percent": 0, "fourth": null, "fourth_percent": 0, "nitrogen": 0}, "nominal_atomic_percent": {"Ge": 15.0, "O": 66.67, "Si": 18.33}, "method": "One cell of this glass, which learned potentials quenched from the melt and DFT then relaxed. One cell's values scatter about the glass's. Springs kept the hot anions from pairing. So fast a quench leaves more disorder than a real glass has, and the composition may really crystallise or unmix. VASP then calculated the cells in r²SCAN+rVV10 at one k-point, without spin. A cell counts as relaxed if no force is over 0.15 eV/Å. A learned potential proposes how the ions follow a strain or a field, and directions in which it slides are pinned. That can leave one cell's modulus a fifth too high. The moduli are Voigt's averages, an upper bound. Neighbours are counted within 1.32 times the cation's usual distance to its three nearest anions, and their means are over the cations. The mean bond length averages each kind of bond's median. The formation energy is from the elements' crystals and molecules, whose runs had their own cutoff and k-meshes, with no correction. The electrons' responses are plain r²SCAN's. The spectrum is of independent electrons on a finer mesh, with the empty bands raised by HSE06's shift. Tauc's line is fitted where α is 30,000 to 200,000 per cm, and no gap is given where it ends well below the cells' lowest transitions. The index is at 633 nm, from ε∞ in a finite field, with that spectrum's dispersion.", "check_against_measurements": {"summary": "Against measurements on dense films and bulk glasses of oxides and oxynitrides, this method's mean error, and its root-mean-square error in a change, were: density 1% low and 5% (45 cases); Young's modulus 18% low and 21% (29 cases); index 1% high and 3% (34 cases); dielectric constant κ 3% low and 37% (76 cases); Tauc gap 13% low and 23% (31 cases, and 1 with no value). Over amorphous materials of all sorts, they were 1% high and 2% for 50 bond lengths, and 1% high and 13% for 53 coordination numbers. No formation energy or thermal conductivity was compared.", "properties": {"density": {"bar": "met", "least_change_taken_as_resolved": "12%"}, "Young's modulus": {"bar": "missed, with an error in a change of 21% (23% among films), against a bar of 11% and 64% for predicting no change", "least_change_taken_as_resolved": "26%"}, "refractive index": {"bar": "missed, with an error in a change of 4.1% among films, against a bar of 3.5% and 19% for predicting no change", "least_change_taken_as_resolved": "7%"}, "dielectric constant κ": {"bar": "missed, with an error in a change of 37% (45% among films), against a bar of 15% and 90% for predicting no change", "least_change_taken_as_resolved": "57%"}, "Tauc gap": {"bar": "missed, with an error in a change of 23%, against a bar of 9% and 39% for predicting no change", "least_change_taken_as_resolved": "26%"}, "mean bond length": {"bar": "missed, with an error in a change of 2.7% among films, against a bar of 2% and 22% for predicting no change", "least_change_taken_as_resolved": "4%"}, "mean coordination number": {"bar": "missed, with an error in a change of 13% (15% among films), against a bar of 10% and 69% for predicting no change", "least_change_taken_as_resolved": "17%"}}}, "atoms_in_the_cell": {"Ge": 15, "O": 66, "Si": 18}, "density_g_per_cm3": 2.851, "youngs_modulus_gpa": 59.4, "mean_coordination": 4.03, "mean_bond_length_angstrom": 1.678, "formation_energy_ev_per_atom": -2.399, "bulk_modulus_gpa": 35.233, "shear_modulus_gpa": 24.364, "failures": [], "structure_from_the_learned_potential": {"cubic_cell_side_angstrom": 11.598, "positions_angstrom": {"Ge": [[1.821, 0.272, 4.557], [10.741, 1.023, 1.054], [1.468, 2.507, 11.076], [9.292, 11.481, 7.453], [8.531, 0.796, 10.37], [2.674, 2.605, 2.417], [8.015, 10.03, 4.427], [7.176, 8.799, 1.809], [10.785, 9.016, 8.582], [5.905, 4.274, 9.208], [10.488, 2.809, 7.194], [1.985, 11.4, 0.734], [3.332, 6.283, 8.537], [4.45, 2.799, 11.553], [4.746, 1.615, 7.923]], "O": [[0.878, 8.46, 1.841], [2.35, 11.019, 10.689], [0.164, 6.326, 10.952], [9.888, 0.724, 2.613], [10.239, 9.211, 0.816], [9.075, 5.901, 4.523], [9.737, 3.982, 6.172], [3.304, 8.456, 0.805], [9.244, 11.185, 4.898], [8.078, 2.481, 10.383], [9.34, 0.409, 0.227], [0.655, 2.75, 7.142], [1.417, 0.703, 8.637], [9.954, 3.347, 8.744], [11.481, 5.88, 5.796], [7.951, 10.098, 2.685], [2.695, 6.019, 10.139], [7.575, 11.305, 7.325], [4.086, 3.274, 1.628], [5.378, 9.864, 7.453], [3.37, 10.864, 1.633], [3.098, 2.584, 10.392], [1.537, 3.858, 2.734], [10.891, 4.1, 3.888], [4.036, 7.859, 8.416], [4.96, 10.263, 11.189], [4.727, 5.239, 8.337], [7.598, 4.763, 9.257], [3.615, 8.782, 5.907], [5.412, 4.086, 10.892], [0.136, 0.626, 4.433], [7.059, 11.483, 10.272], [0.466, 9.879, 9.374], [8.502, 8.412, 4.883], [6.469, 10.455, 5.095], [2.056, 6.18, 7.327], [7.715, 8.828, 0.148], [9.704, 4.481, 10.966], [9.592, 8.694, 9.819], [3.225, 2.419, 7.64], [10.927, 9.962, 3.37], [9.356, 6.86, 0.147], [11.446, 7.576, 7.847], [11.142, 2.666, 1.56], [9.61, 0.289, 9.12], [0.393, 11.31, 1.357], [1.315, 4.16, 11.514], [2.161, 6.263, 1.17], [5.974, 2.771, 8.321], [2.158, 1.619, 0.981], [7.588, 7.31, 2.671], [10.205, 7.595, 2.925], [1.192, 8.076, 5.569], [9.936, 1.27, 6.628], [2.813, 7.807, 3.431], [2.185, 10.215, 4.21], [4.666, 0.439, 9.223], [2.161, 0.594, 6.204], [5.265, 1.266, 0.064], [2.833, 1.41, 3.654], [10.972, 5.231, 1.577], [0.094, 1.506, 10.926], [5.266, 0.732, 6.514], [5.486, 9.169, 1.948], [10.112, 9.943, 7.256], [2.79, 10.106, 8.145]], "Si": [[8.839, 7.29, 3.742], [2.307, 7.726, 1.867], [6.178, 10.982, 6.599], [10.961, 8.845, 2.223], [4.328, 9.696, 0.964], [10.454, 11.446, 3.801], [1.817, 1.642, 7.376], [10.312, 5.011, 5.081], [3.928, 9.159, 7.467], [0.752, 6.938, 6.653], [2.456, 8.711, 4.769], [8.823, 3.798, 9.803], [9.262, 8.429, 11.385], [1.76, 10.808, 9.181], [1.638, 5.74, 11.315], [11.511, 3.954, 2.421], [10.448, 5.693, 0.113], [5.494, 0.068, 10.569]]}}, "structure_relaxed_by_dft": {"cubic_cell_side_angstrom": 11.558, "positions_angstrom": {"Ge": [[1.819, 0.28, 4.543], [10.691, 1.011, 1.05], [1.46, 2.477, 11.018], [9.278, 11.432, 7.373], [8.508, 0.767, 10.304], [2.675, 2.611, 2.413], [7.984, 9.997, 4.409], [7.146, 8.769, 1.796], [10.75, 8.983, 8.547], [5.907, 4.265, 9.16], [10.459, 2.815, 7.185], [1.976, 11.357, 0.752], [3.323, 6.257, 8.506], [4.444, 2.787, 11.505], [4.733, 1.617, 7.879]], "O": [[0.88, 8.446, 1.843], [2.348, 10.989, 10.662], [0.15, 6.299, 10.92], [9.82, 0.729, 2.608], [10.196, 9.19, 0.813], [9.023, 5.868, 4.503], [9.659, 3.979, 6.187], [3.286, 8.419, 0.787], [9.203, 11.16, 4.911], [8.049, 2.452, 10.311], [9.3, 0.378, 0.212], [0.664, 2.78, 7.116], [1.414, 0.735, 8.626], [9.974, 3.351, 8.75], [11.428, 5.848, 5.775], [7.935, 10.07, 2.666], [2.685, 5.998, 10.107], [7.556, 11.28, 7.272], [4.085, 3.277, 1.62], [5.368, 9.838, 7.441], [3.366, 10.822, 1.645], [3.094, 2.568, 10.338], [1.533, 3.856, 2.753], [10.833, 4.05, 3.902], [3.999, 7.846, 8.408], [4.942, 10.214, 11.142], [4.731, 5.235, 8.287], [7.601, 4.756, 9.214], [3.61, 8.756, 5.891], [5.406, 4.077, 10.841], [0.137, 0.654, 4.404], [7.036, 11.415, 10.202], [0.462, 9.852, 9.349], [8.482, 8.387, 4.873], [6.428, 10.402, 5.059], [2.052, 6.141, 7.29], [7.672, 8.809, 0.133], [9.658, 4.447, 10.973], [9.55, 8.66, 9.775], [3.222, 2.44, 7.593], [10.871, 9.937, 3.379], [9.308, 6.841, 0.161], [11.411, 7.532, 7.833], [11.119, 2.646, 1.566], [9.591, 0.259, 9.054], [0.385, 11.262, 1.38], [1.315, 4.129, 11.479], [2.146, 6.229, 1.178], [5.978, 2.761, 8.268], [2.154, 1.616, 0.981], [7.553, 7.282, 2.662], [10.172, 7.568, 2.915], [1.186, 8.043, 5.552], [9.944, 1.277, 6.591], [2.815, 7.776, 3.423], [2.168, 10.179, 4.195], [4.638, 0.44, 9.178], [2.137, 0.585, 6.198], [5.259, 1.25, 0.059], [2.845, 1.409, 3.649], [10.927, 5.216, 1.601], [0.072, 1.478, 10.894], [5.239, 0.733, 6.464], [5.459, 9.13, 1.954], [10.107, 9.893, 7.193], [2.772, 10.094, 8.108]], "Si": [[8.805, 7.26, 3.73], [2.301, 7.693, 1.863], [6.152, 10.945, 6.561], [10.921, 8.829, 2.22], [4.31, 9.656, 0.958], [10.407, 11.428, 3.798], [1.814, 1.661, 7.353], [10.251, 4.979, 5.076], [3.915, 9.14, 7.45], [0.746, 6.9, 6.628], [2.451, 8.679, 4.755], [8.806, 3.781, 9.781], [9.219, 8.408, 11.34], [1.753, 10.79, 9.156], [1.628, 5.71, 11.28], [11.467, 3.931, 2.435], [10.399, 5.672, 0.138], [5.475, 0.058, 10.515]]}}, "run_times": ["melt and quench on the learned potential PET-MAD-S 1.6 (with VASP's single points, to correct its pressure), 6 runs (99 to 102 atoms): 4,145 to 9,269 s each on 4 vCPUs (AMD EPYC, Intel Xeon).", "r²SCAN+rVV10 relaxation in VASP, 6 runs (99 to 102 atoms): 700 to 1,730 s each on 16 vCPUs (AMD EPYC, Intel Xeon).", "r²SCAN response to a field in VASP, 4 runs (99 to 102 atoms): 1,084 to 2,970 s each on 16 vCPUs (AMD EPYC, Intel Xeon).", "r²SCAN+rVV10 force constants in VASP, 4 runs (99 to 102 atoms): 1,017 to 1,683 s each on 16 vCPUs (AMD EPYC, Intel Xeon).", "r²SCAN+rVV10 elastic constants in VASP, 6 runs (99 to 102 atoms): 1,732 to 3,331 s each on 16 vCPUs (AMD EPYC, Intel Xeon).", "HSE06 levels in VASP, 4 runs (99 to 102 atoms): 198 to 269 s each on 16 vCPUs (AMD EPYC, Intel Xeon).", "r²SCAN optical spectrum in VASP, 4 runs (99 to 102 atoms): 533 to 1,313 s each on 16 vCPUs (AMD EPYC, Intel Xeon).", "r²SCAN response to a field in VASP (again, by damped steps, as the Born charges had missed their sum rule), 2 runs (99 atoms): 1,454 to 3,279 s each on 16 vCPUs (AMD EPYC, Intel Xeon)."]}